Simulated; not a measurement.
{"formula": "Fe3Al4", "space_group": "C2/m", "property": "magnetic moments under pressure", "method": {"name": "r²SCAN, from cells of slightly less and more volume with the shape and atoms relaxed, at 0 K", "program": "dft", "known_error": "In our tests of r²SCAN on three strongly magnetic metals, the net moment's fall with pressure was within 12% of the measured one in two of them, but three times too small in YFe₂, and in 29 crystals whose d ln m/d ln V was 1 or more, another meta-GGA found no magnetic order in half, and typically differed by a factor of two in the rest."}, "notes": ["The remaining notes are on the crystal's structure and ground state.", "r²SCAN can give a metal moments that are too large, or that the real one lacks, and can choose the wrong order."], "caution": "The crystal's structure or ground state is in some doubt; see the notes after the results.", "structure": {"cell": {"a": 10.154, "b": 7.55, "c": 7.694, "beta": 106.46}, "sites": [["Fe", "2a", 0, 0, 0], ["Fe", "4i", 0.218, 0, 0.6437], ["Fe", "4i", 0.4873, 0, 0.3011], ["Fe", "8j", 0.1311, 0.2031, 0.843], ["Al", "4i", 0.0449, 0, 0.3488], ["Al", "4i", 0.2625, 0, 0.0814], ["Al", "8j", 0.1119, 0.299, 0.1508], ["Al", "8j", 0.1458, 0.319, 0.5425]], "relaxed_in": "r²SCAN", "starting_structure": "a guess, made by putting other elements into another crystal's structure, and relaxing or resizing it with learned potentials"}, "values": {"log_moment_slope_with_log_volume": 0.94, "hydrostatic_bulk_modulus_GPa": 131}, "ground_state": {"method": "r²SCAN", "program": "dft", "energy_above_hull_meV_per_atom": 0, "magnetic_order": "antiferromagnetic", "kind_of_order_is_decided_in_this_method": false}, "notes_on_the_results": {"notes": ["With 2% less and more volume (steps of 0.02 in ln V), and the shape and atoms relaxed, in the same magnetic order, the pressure changes by +2.74 and −2.51 GPa, which is a bulk modulus of 131 GPa. Each 1% of volume changes a by 0.31%, b by 0.33% and c by 0.36%, and the angles too.", "The integral of the spin density's size, which is 1.10 μB per atom, changes by −1.88% when squeezed and by +1.88% when stretched, so d ln m/d ln V is 0.94.", "The remaining notes are on the crystal's structure and ground state.", "The magnetic order is undecided, since the lowest states are too close to rank with confidence."]}, "run_times": {"this_property": ["r²SCAN relaxation in a fixed cell, 7 runs (42 atoms, 192 k-points, spin-polarised): from 79 s to 2.0 min (both of those: 4 steps) on 16 vCPUs (AMD EPYC), summing to 12 min."]}}